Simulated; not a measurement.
{"formula": "ZrNb4Ru5", "space_group": "P4/mmm", "property": "Bader charges", "method": {"name": "r²SCAN, with Bader's analysis of the density", "program": "our DFT code", "known_error": "In our tests on over 100 crystals, our DFT code's and VASP's mean charges of an element differed by 0.01 e in the median, and by about 0.3 e at most, in perchlorates, where our DFT code's match a calculation with all the electrons."}, "notes": ["Sites are numbered by element in the order of the structure's list, and are given only where an element's atoms differ by 0.05 e or more.", "A Bader charge is not an oxidation state: in a salt it's usually smaller, and in an alloy it also counts how the atoms share the space.", "Our own script averages the atoms' charges, and gives any maximum of the density on a bond between two like atoms of a non-metal or metalloid to those atoms.", "Electrons between the atoms, as in an electride, count as an atom's unless the density has a maximum there."], "caution": "The crystal's structure or ground state is in some doubt; see the notes after the results.", "values": {"mean_charges_e": {"Zr": 1.53, "Nb": 1.14, "Ru": -1.21}, "charges_of_unlike_sites_e": {"Ru1": -1.13, "Ru2": -1.34, "Ru3": -1.14}, "mean_basin_volumes_Å3": {"Zr": 12.9, "Nb": 13.4, "Ru": 18.9}}, "structure": {"cell": {"a": 3.212, "c": 15.607}, "sites": [["Zr", "1a", 0, 0, 0], ["Nb", "2g", 0, 0, 0.2051], ["Nb", "2g", 0, 0, 0.4016], ["Ru", "1d", 0.5, 0.5, 0.5], ["Ru", "2h", 0.5, 0.5, 0.1062], ["Ru", "2h", 0.5, 0.5, 0.3042]], "relaxed_in": "r²SCAN", "starting_structure": "a calculated one from the Alexandria database"}, "ground_state": {"method": "r²SCAN", "program": "our DFT code", "energy_above_hull_meV_per_atom": 82, "magnetic_order": "ferromagnetic", "kind_of_order_is_decided_in_this_method": false}, "notes_on_the_results": {"notes": ["The remaining notes are on the crystal's structure and ground state.", "The magnetic order is undecided, since the lowest states are too close to rank with confidence. DFT often gives a metal weak moments that the real one lacks, so this one's may not be real.", "The ground state leaves out spin–orbit coupling, which is strong on Ru, and can change or remove the moments, and with them the order and any gap."]}, "run_times": {"this_property": ["Our DFT code, r²SCAN single point with Bader charges (10 atoms, 576 k-points, spin-polarised): 34 s on 16 vCPUs (AMD EPYC)."]}}